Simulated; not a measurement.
{"material": "Ir(001) on K-ended KMgF₃(001) (cubic perovskite structure)", "family": "metal films on oxides and halides", "design": {"metal": "Ir(001)", "substrate": "KMgF3(001):K"}, "interface": "Ir(001) on K-ended KMgF₃(001) (cubic perovskite structure)", "metal_structure": "fcc", "model": "A clean film on a clean face, at 0 K. It is strained to a common cell with at least six of its atoms to a layer, and never to a smaller one or a multiple of that, even where the two lattices match, so it usually meets the face at many different sites. The work of adhesion is the work to part them, or twice the metal's surface energy if that is less. The contact angle follows from it by the Young–Dupré equation.", "method": "r²SCAN+rVV10 with PAW, in the DFT code. The learned potential PET-MAD searched for the face's reconstruction and the film's placing, and DFT relaxed the lowest that it found, with the ceramic's lower half held and the film's outer layers rigid. There is no dipole correction. The metal's surface energy is for the film's own strain, by r²SCAN+rVV10, with its own PAW datasets and a smooth cutoff centred on 570 eV. The crystal was strained in the plane as the film is, and its planes' spacing was relaxed. A slab of eight such planes, with one cell in the plane and so no room to reconstruct, was relaxed, and counted from that crystal. With no strain that method gives 3.61 J/m², against 3.55 at 450 eV in the DFT code. Each material's crystal and the ceramic's surface energy were calculated once beforehand, and aren't among this design's timed runs. The crystals are from the DFT code, and a surface energy whose method isn't given above is from the DFT code.", "check_against_measurements": {"summary": "The work of adhesion was compared with published wetting, mostly read at second hand (Harding 1970, Ogino 1973, Li 1992, Gladkikh 2015, and others). Nearly all is of liquid drops, whose works were divided by 0.78, the median ratio of the liquids' measured tensions to the calculated surface energies. On 46 pairs, changes were 0.73 J/m² off, against 0.84 for predicting none, but changes of substrate alone were no better than predicting none, and Fe, Co and Ni on silica came out about 1 J/m² too low. So the least change is supported only for a change of metal. A single contact angle, fitted to all pairs, does better, at 0.60. Pairs that reacted in the laboratory were left out, though some are allowed here, such as Ti on MgO. The angle was not scored, and the height and the barrier are unchecked. Three pairs that were found later, on Y₂O₃ and BaTiO₃, were missed by 0.4 to 0.6 J/m², and leave those figures nearly as they are. Only 16 of the listed crystals were compared, so the rest are unchecked, as are films of Sb, Bi and compounds.", "properties": {"work of adhesion": {"bar": "missed, with an error in a change of 0.73 J/m² where at most 0.45 was allowed, and 73% of signs right where 80% were needed", "least_change_taken_as_resolved": "0.8 J/m²"}}, "failed": {"a work of adhesion's change between two substrates": "an error in a change of 0.68 J/m², against a bar of 0.45 and 0.60 for predicting no change"}}, "warnings": ["This face's ending names its highest atoms, or an ionic crystal's highest cation, which needn't make up its whole outer plane."], "caution": "Some of these results are doubtful; see the notes after them.", "work_of_adhesion_J_per_m2": 0.39, "work_to_part_J_per_m2": 0.39, "work_to_part_before_sides_relax_J_per_m2": 0.4, "work_to_part_by_PET_MAD_J_per_m2": 0.07, "given_back_as_sides_relax_J_per_m2": {"film": 0.01, "ceramic": 0.01}, "contact_angle_degrees": 153, "metal_surface_energy_J_per_m2": 3.56, "ceramic_surface_energy_mean_of_both_faces_J_per_m2": 0.71, "first_layer_above_highest_ceramic_atom_angstrom": 3.06, "first_layer_to_nearest_ceramic_atom": {"Ir–K": {"least_angstrom": 3.24, "mean_angstrom": 3.54, "film_atoms": 9, "film_atoms_near_the_least": 5, "near_means_within_angstrom": 0.35}, "Ir–F": {"least_angstrom": 3.13, "mean_angstrom": 3.51, "film_atoms": 9, "film_atoms_near_the_least": 4, "near_means_within_angstrom": 0.35}, "Ir–Mg": {"least_angstrom": 5.08, "mean_angstrom": 5.33, "film_atoms": 9, "film_atoms_near_the_least": 4, "near_means_within_angstrom": 0.35}}, "in_the_top_angstrom_of_a_cell_of_the_bare_face": "1 F and 1 K", "area_angstrom2": 62.8, "film_principal_strains": [-0.0258, -0.0258], "angle_as_laid_between_film_shortest_in_plane_bond_and_face_shortest_repeat_degrees": 0.0, "k_mesh": [3, 3, 1], "electron_barrier_with_HSE06_edges_eV": 6.11, "ceramic_HSE06_gap_on_its_mesh_eV": 9.71, "barrier_range_over_the_middle_atoms_eV": 0.09, "barrier_definition": "The bulk's HSE06 conduction edge, lined up on the electrostatic potential at the slab's middle atoms, less the slab's r²SCAN+rVV10 Fermi level. The range is the span of those atoms' line-ups. That span is between single sites of a thin, relaxed slab, and isn't the mean's error. In 173 test designs the innermost atoms alone moved the mean by at most about 0.25 eV.", "crystals": ["KMgF₃ is indexed in Pm-3m, with a = 3.962 Å, as DFT relaxed it. It started from the Crystallography Open Database's entry 9006966, which PET-MAD relaxed first."], "structure_relaxed_by_PET_MAD": {"cell_angstrom": [[7.924, 0.0, 0.0], [0.0, 7.924, 0.0], [0.0, 0.0, 30.182]], "elements": ["K", "K", "K", "K", "F", "F", "F", "F", "Mg", "Mg", "Mg", "Mg", "F", "F", "F", "F", "F", "F", "F", "F", "K", "K", "K", "K", "F", "F", "F", "F", "Mg", "Mg", "Mg", "Mg", "F", "F", "F", "F", "F", "F", "F", "F", "K", "K", "K", "K", "F", "F", "F", "F", "Mg", "Mg", "Mg", "Mg", "F", "F", "F", "F", "F", "F", "F", "F", "Ir", "Ir", "Ir", "Ir", "Ir", "Ir", "Ir", "Ir", "Ir", "Ir", "Ir", "Ir", "Ir", "Ir", "Ir", "Ir", "Ir", "Ir", "Ir", "Ir", "Ir", "Ir", "Ir", "Ir", "Ir", "Ir", "Ir", "Ir", "Ir", "Ir", "Ir", "Ir", "Ir", "Ir", "Ir", "Ir"], "positions_angstrom": [[0.004, -0.008, 15.485], [0.002, 3.959, 15.463], [3.964, -0.004, 15.464], [3.965, 3.956, 15.445], [1.983, 5.941, 15.497], [1.99, 1.98, 15.5], [5.95, 5.94, 15.497], [5.944, 1.98, 15.5], [1.982, 5.942, 13.529], [1.982, 1.978, 13.532], [5.947, 5.942, 13.529], [5.947, 1.978, 13.532], [0.002, 5.941, 13.487], [0.002, 1.978, 13.495], [3.964, 5.942, 13.486], [3.964, 1.978, 13.485], [1.982, 7.922, 13.492], [1.982, 3.96, 13.488], [5.945, 7.922, 13.492], [5.946, 3.96, 13.488], [0.002, -0.002, 11.544], [0.002, 3.959, 11.541], [3.964, -0.002, 11.541], [3.964, 3.959, 11.539], [1.982, 5.942, 11.512], [1.98, 1.98, 11.513], [5.943, 5.943, 11.513], [5.946, 1.979, 11.513], [1.981, 5.943, 9.528], [1.981, 1.981, 9.528], [5.943, 5.943, 9.528], [5.943, 1.981, 9.528], [0.0, 5.943, 9.528], [0.0, 1.981, 9.528], [3.962, 5.943, 9.528], [3.962, 1.981, 9.528], [1.981, 0.0, 9.528], [1.981, 3.962, 9.528], [5.943, 0.0, 9.528], [5.943, 3.962, 9.528], [0.0, 0.0, 7.5], [0.0, 3.962, 7.5], [3.962, 0.0, 7.5], [3.962, 3.962, 7.5], [1.981, 5.943, 7.549], [1.981, 1.981, 7.549], [5.943, 5.943, 7.549], [5.943, 1.981, 7.549], [1.981, 5.943, 5.614], [1.981, 1.981, 5.614], [5.943, 5.943, 5.614], [5.943, 1.981, 5.614], [0.0, 5.943, 5.5], [0.0, 1.981, 5.5], [3.962, 5.943, 5.5], [3.962, 1.981, 5.5], [1.981, 7.924, 5.5], [1.981, 3.962, 5.5], [5.943, 7.924, 5.5], [5.943, 3.962, 5.5], [9.272, 9.131, 18.89], [9.273, 6.484, 18.884], [9.271, 11.768, 18.904], [6.625, 9.131, 18.891], [6.624, 6.483, 18.885], [6.625, 11.768, 18.905], [11.911, 9.129, 18.907], [11.911, 6.483, 18.902], [11.91, 11.768, 18.918], [10.587, 10.449, 20.803], [10.588, 7.809, 20.793], [10.586, 5.17, 20.801], [7.947, 10.45, 20.794], [7.948, 7.809, 20.78], [7.947, 5.169, 20.791], [5.308, 10.449, 20.804], [5.307, 7.808, 20.794], [5.308, 5.17, 20.802], [9.267, 9.131, 22.765], [9.267, 6.489, 22.765], [9.267, 11.772, 22.765], [6.626, 9.131, 22.765], [6.626, 6.489, 22.765], [6.626, 11.772, 22.765], [11.908, 9.131, 22.765], [11.908, 6.489, 22.765], [11.908, 11.772, 22.765], [10.588, 10.451, 24.682], [10.588, 7.81, 24.682], [10.588, 5.168, 24.682], [7.946, 10.451, 24.682], [7.946, 7.81, 24.682], [7.946, 5.168, 24.682], [5.305, 10.451, 24.682], [5.305, 7.81, 24.682], [5.305, 5.168, 24.682]]}, "structure_relaxed_by_DFT": {"cell_angstrom": [[7.924, 0.0, 0.0], [0.0, 7.924, 0.0], [0.0, 0.0, 30.182]], "elements": ["K", "K", "K", "K", "F", "F", "F", "F", "Mg", "Mg", "Mg", "Mg", "F", "F", "F", "F", "F", "F", "F", "F", "K", "K", "K", "K", "F", "F", "F", "F", "Mg", "Mg", "Mg", "Mg", "F", "F", "F", "F", "F", "F", "F", "F", "K", "K", "K", "K", "F", "F", "F", "F", "Mg", "Mg", "Mg", "Mg", "F", "F", "F", "F", "F", "F", "F", "F", "Ir", "Ir", "Ir", "Ir", "Ir", "Ir", "Ir", "Ir", "Ir", "Ir", "Ir", "Ir", "Ir", "Ir", "Ir", "Ir", "Ir", "Ir", "Ir", "Ir", "Ir", "Ir", "Ir", "Ir", "Ir", "Ir", "Ir", "Ir", "Ir", "Ir", "Ir", "Ir", "Ir", "Ir", "Ir", "Ir"], "positions_angstrom": [[-0.0, 0.002, 15.355], [-0.0, 3.96, 15.357], [3.963, 0.003, 15.357], [3.963, 3.958, 15.354], [1.949, 5.972, 15.493], [1.954, 1.953, 15.478], [5.975, 5.971, 15.49], [5.97, 1.954, 15.476], [1.978, 5.946, 13.507], [1.978, 1.978, 13.501], [5.946, 5.946, 13.506], [5.946, 1.978, 13.5], [0.0, 5.941, 13.462], [0.0, 1.984, 13.455], [3.962, 5.941, 13.496], [3.962, 1.983, 13.484], [1.984, 7.923, 13.46], [1.984, 3.963, 13.49], [5.94, 7.923, 13.459], [5.941, 3.963, 13.488], [0.0, -0.001, 11.492], [0.0, 3.963, 11.494], [3.962, -0.001, 11.494], [3.962, 3.963, 11.496], [1.987, 5.938, 11.511], [1.986, 1.987, 11.509], [5.937, 5.938, 11.511], [5.938, 1.986, 11.508], [1.981, 5.943, 9.528], [1.981, 1.981, 9.528], [5.943, 5.943, 9.528], [5.943, 1.981, 9.528], [0.0, 5.943, 9.528], [0.0, 1.981, 9.528], [3.962, 5.943, 9.528], [3.962, 1.981, 9.528], [1.981, 0.0, 9.528], [1.981, 3.962, 9.528], [5.943, 0.0, 9.528], [5.943, 3.962, 9.528], [0.0, 0.0, 7.5], [0.0, 3.962, 7.5], [3.962, 0.0, 7.5], [3.962, 3.962, 7.5], [1.981, 5.943, 7.549], [1.981, 1.981, 7.549], [5.943, 5.943, 7.549], [5.943, 1.981, 7.549], [1.981, 5.943, 5.614], [1.981, 1.981, 5.614], [5.943, 5.943, 5.614], [5.943, 1.981, 5.614], [0.0, 5.943, 5.5], [0.0, 1.981, 5.5], [3.962, 5.943, 5.5], [3.962, 1.981, 5.5], [1.981, 7.924, 5.5], [1.981, 3.962, 5.5], [5.943, 7.924, 5.5], [5.943, 3.962, 5.5], [9.271, 9.132, 18.529], [9.271, 6.479, 18.518], [9.271, 11.767, 18.568], [6.618, 9.132, 18.531], [6.618, 6.479, 18.52], [6.618, 11.767, 18.568], [11.907, 9.132, 18.571], [11.907, 6.48, 18.566], [11.907, 11.766, 18.59], [10.581, 10.442, 20.435], [10.581, 7.804, 20.418], [10.581, 5.169, 20.432], [7.945, 10.442, 20.42], [7.945, 7.804, 20.393], [7.945, 5.169, 20.416], [5.308, 10.442, 20.436], [5.308, 7.804, 20.418], [5.308, 5.169, 20.433], [9.265, 9.126, 22.404], [9.265, 6.484, 22.404], [9.265, 11.767, 22.404], [6.624, 9.126, 22.404], [6.624, 6.484, 22.404], [6.624, 11.767, 22.404], [11.907, 9.126, 22.404], [11.907, 6.484, 22.404], [11.907, 11.767, 22.404], [10.586, 10.447, 24.322], [10.586, 7.805, 24.322], [10.586, 5.164, 24.322], [7.945, 10.447, 24.322], [7.945, 7.805, 24.322], [7.945, 5.164, 24.322], [5.303, 10.447, 24.322], [5.303, 7.805, 24.322], [5.303, 5.164, 24.322]]}, "notes_on_the_results": {"warnings": ["To fit the cell, the film's area is reduced by over 5%. The metal's surface energy is that strained film's. The comparison with measurements used unstrained ones, so it doesn't test this one.", "The work to part, the contact angle and any cap on the work of adhesion are the strained film's too. A thick film or a drop would shed the strain, and its values would need a less strained cell."]}, "run_times": ["search of a film's placings with PET-MAD (96 atoms): 53 s on 16 vCPUs (AMD EPYC).", "r²SCAN+rVV10 relaxation of a slab, 5 runs (36 to 96 atoms): 26 to 200 s each on 16 vCPUs (AMD EPYC).", "r²SCAN+rVV10 relaxation of a joined cell (96 atoms): 427 s on 16 vCPUs (Intel Xeon).", "r²SCAN+rVV10 relaxation of a bare slab, 2 runs (60 atoms): 61 to 81 s each on 16 vCPUs (Intel Xeon).", "r²SCAN+rVV10 relaxation of a bare film in the DFT code, 2 runs (36 atoms): 102 to 157 s each on 16 vCPUs (Intel Xeon).", "r²SCAN+rVV10 single point of a crystal (5 atoms): 4 s on 16 vCPUs (AMD EPYC).", "HSE06 single point of a crystal (5 atoms): 10 s on 16 vCPUs (AMD EPYC).", "r²SCAN+rVV10 single point of a joined cell (96 atoms): 154 s on 16 vCPUs (Intel Xeon).", "r²SCAN+rVV10 relaxation of a metal's crystal and slab, 2 runs (8 atoms): 32 to 33 s each on 16 vCPUs (AMD EPYC, Intel Xeon)."]}